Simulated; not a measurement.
{"formula": "C30H24Mo4N6Ni2O14", "space_group": "P-1", "property": "magnetic ground state among collinear orders", "method": {"name": "r²SCAN+rVV10", "program": "dft", "known_error": "On insulators without a U in our tests, it told rightly whether a magnet has a net moment or is an antiferromagnet in 124 of 135, missed measured ordered moments by 0.4 μB on average, and gave an order to 9 of 22 that really have none. Its competing phases and elements may have used any of our builds. Put on one zero, their energies agreed within 0.13 meV per atom in nine of ten, but about one magnetic run in fifty ended in another state."}, "notes": ["The moments are spins alone, and a site's is that within a sphere whose radius is about 0.4 of its atom's shortest bond.", "A label such as N2 counts that element's sites, in the structure's order.", "Without a U, the gap in r²SCAN+rVV10 of a compound with moments on an open d shell can be several times too narrow."], "caution": "Some of these results are doubtful; see the notes after them.", "values": {"magnetic_order": "ferromagnetic", "kind_of_order_is_decided_in_this_method": false, "net_moment_μB_per_formula_unit": 2.0, "magnetisation_T": 0.056, "site_moments_μB": {"N2": 0.04, "N3": 0.04, "Ni1": 1.63, "Ni2": 1.64, "O1": 0.04, "O2": 0.04, "O3": 0.04}, "list_of_orders": [{"order": "spins opposed in none of the Ni1–Ni2 pairs at 5.60 Å, all of the Ni1–Ni1 pairs at 7.09 Å and none at 10.98 Å", "energy_meV_per_magnetic_atom": -0.2}, {"order": "spins opposed in none of the Ni1–Ni2 pairs at 5.60 Å, none of the Ni1–Ni1 pairs at 7.09 Å and all at 10.98 Å", "energy_meV_per_magnetic_atom": -0.1}, {"order": "spins opposed in none of the Ni1–Ni2 pairs at 5.60 Å, all of the Ni1–Ni1 pairs at 7.09 Å and all at 10.98 Å", "energy_meV_per_magnetic_atom": 0.0}, {"order": "parallel spins", "energy_meV_per_magnetic_atom": 0}, {"order": "spins opposed in all of the Ni1–Ni2 pairs at 5.60 Å, all of the Ni1–Ni1 pairs at 7.09 Å and none at 10.98 Å", "energy_meV_per_magnetic_atom": 1.1}]}, "structure": {"cell": {"a": 7.085, "b": 10.976, "c": 11.191, "alpha": 98.16, "beta": 90.25, "gamma": 105.71}, "sites": [["N", "2i", 0.0023, 0.276, 0.297], ["N", "2i", 0.1848, 0.1874, 0.0081], ["N", "2i", 0.2219, 0.1634, 0.5477], ["H", "2i", 0.0421, 0.7291, 0.9713], ["H", "2i", 0.0408, 0.2566, 0.6423], ["H", "2i", 0.0764, 0.5919, 0.3699], ["H", "2i", 0.1871, 0.6125, 0.6751], ["H", "2i", 0.1639, 0.4911, 0.028], ["H", "2i", 0.212, 0.1772, 0.2711], ["H", "2i", 0.3041, 0.4529, 0.7142], ["H", "2i", 0.2948, 0.7277, 0.4803], ["H", "2i", 0.3407, 0.6661, 0.0182], ["H", "2i", 0.4321, 0.1232, 0.9921], ["H", "2i", 0.4269, 0.0825, 0.4655], ["H", "2i", 0.4911, 0.3671, 0.3152], ["Ni", "1a", 0, 0, 0], ["Ni", "1b", 0, 0, 0.5], ["Mo", "2i", 0.2537, 0.9086, 0.7259], ["Mo", "2i", 0.2568, 0.8967, 0.2243], ["C", "2i", 0.0334, 0.6101, 0.6754], ["C", "2i", 0.1147, 0.29, 0.0183], ["C", "2i", 0.114, 0.5025, 0.3507], ["C", "2i", 0.1901, 0.2655, 0.6163], ["C", "2i", 0.1888, 0.2712, 0.2938], ["C", "2i", 0.232, 0.4132, 0.0167], ["C", "2i", 0.3096, 0.4991, 0.3486], ["C", "2i", 0.3383, 0.3755, 0.6551], ["C", "2i", 0.3451, 0.3798, 0.3185], ["C", "2i", 0.3784, 0.2072, 0.9971], ["C", "2i", 0.4058, 0.1682, 0.5177], ["C", "2i", 0.4343, 0.435, 0.0024], ["C", "2i", 0.4384, 0.7246, 0.4498], ["C", "2i", 0.4704, 0.6166, 0.3803], ["C", "2i", 0.4944, 0.6728, 0.0065], ["O", "2i", 0.1181, 0.9558, 0.8457], ["O", "2i", 0.1359, 0.9641, 0.3415], ["O", "2i", 0.173, 0.9074, 0.5754], ["O", "2i", 0.1645, 0.7326, 0.2055], ["O", "2i", 0.2122, 0.9499, 0.089], ["O", "2i", 0.3872, 0.8022, 0.7471], ["O", "2i", 0.4748, 0.0616, 0.7403]], "relaxed_in": "r²SCAN+rVV10", "starting_structure": "a measured one from the Crystallography Open Database"}, "ground_state": {"method": "r²SCAN+rVV10", "program": "dft", "energy_above_hull_meV_per_atom": 188}, "notes_on_the_results": {"notes": ["The formula unit of a net moment is C15H12Mo2N3NiO7.", "By their coarse meshes of k-points, the list's energies can be several meV off.", "The magnetic order is undecided, since the lowest states are too close to rank with confidence. One of them has opposed spins and no net moment, and the values are for another.", "No state is clearly lower than this one, of those found from 13 collinear starts. The list's distances and energies, per Ni, are from rougher runs with fewer k-points, on the structure relaxed from parallel spins. With the full k-points, and relaxed only where that promised a gain, the best other state lies 0.1 meV per Ni lower. That is so slight that parallel spins are shown by convention. In the rougher runs, an opposed order at +0.5 meV per Ni has a gap in r²SCAN+rVV10 that is 0.06 eV wider than parallel spins'. The list leaves out further states, from +0.5 up."]}}